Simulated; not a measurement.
{"formula": "GaSiO3", "space_group": "P-31m", "property": "lattice thermal conductivity", "of": {"temperature_K": 600}, "method": {"name": "the phonons' Boltzmann equation with three-phonon, four-phonon and isotope scattering, and wave-like tunnelling between branches, on forces from r²SCAN", "program": "Our DFT code, phono3py 4.13 and FourPhonon 1.3, with our own scripts for the force constants", "known_error": "In our test of r²SCAN near 300 K on 44 crystals that are bonded in three dimensions, it lay typically 13% above single crystals' measured values and 50% above polycrystals', and one in ten was off by a factor of 2."}, "notes": ["The crystal is taken as perfectly ordered, and any mixing of its elements on one kind of site, as in a solid solution, would usually lower the conductivity, and greatly if their masses differ widely.", "The conductivity is a mean over directions, for the perfect lattice as it is at 0 K, whether or not that survives to this temperature.", "The force constants were fitted to the forces in 96 randomly displaced supercells, with Born charges found by perturbation theory in our DFT code with r²SCAN.", "The strongest bonds set the cubic forces' share, which says little of a loosely held atom.", "The carriers' medians are weighted by the heat that each mode carries, and that of the free path needn't be the product of the other two. These medians follow whichever modes still carry the heat, so more scattering can raise them.", "Branches are counted from the lowest at each wavevector.", "The phonons' mesh has 847 wavevectors, and a listed mode's share of the heat is that of all its equivalent wavevectors together. The modes nearest Γ also stand for the longer waves that the mesh misses, so their shares, and those of the lowest frequencies, depend on the mesh.", "Tunnelling between branches is in the conductivity, and is left out of the shares of the heat and of the medians.", "The grains' walls are taken to scatter every phonon. The values by axis within one grain have the bulk crystal's tunnelling.", "Wavevectors q are in the reciprocal axes of the conventional cell.", "The remaining notes are on the crystal's structure and ground state.", "The gap in r²SCAN is typically 20 to 30% too narrow, by our tests."], "structure": {"cell": {"a": 4.656, "c": 6.083}, "sites": [["Ga", "2e", 0, 0, 0.3036], ["Si", "2c", "1/3", "2/3", 0], ["O", "6k", 0.3648, 0, 0.16]], "relaxed_in": "r²SCAN", "starting_structure": "a calculated one from the Alexandria database"}, "values": {"conductivity_W_per_m_K": 17, "conductivity_by_axis_W_per_m_K": {"a": 20, "b": 20, "c": 12}, "isotopically_pure_conductivity_W_per_m_K": 17, "conductivity_in_100_nm_grains_W_per_m_K": 9.0, "conductivity_by_axis_within_one_100_nm_grain_W_per_m_K": {"a": 11, "b": 11, "c": 4.5}, "frequency_below_which_heat_is_carried_in_100_nm_grains_cm-1": {"50%": 107, "90%": 400}, "percent_of_heat_by_the_lowest_three_branches_in_100_nm_grains": 79, "lattice_thermal_diffusivity_mm2_per_s": 5.3, "isochoric_heat_capacity_MJ_per_m3_K": 3.18, "heat_carriers": {"median_free_path_nm": 100, "median_speed_km_per_s": 4.4, "median_lifetime_ps": 19, "percent_of_heat_capacity_that_carries_half_the_heat": 0.61}, "frequency_below_which_heat_is_carried_cm-1": {"50%": 77, "90%": 205}, "percent_of_heat_by_frequency_cm-1": {"0 to 50": 18, "50 to 100": 49, "100 to 150": 20, "150 to 200": 4, "200 to 250": 2, "250 to 300": 0, "300 to 350": 1, "350 to 400": 1, "400 to 450": 1, "over 450": 4}, "percent_of_heat_by_branch": {"1": 34, "2": 31, "3": 24, "4": 0, "5": 0, "6": 2, "7 to 30": 9}, "modes_that_carry_the_most_heat": [{"branch": 2, "at": "q = (1/11, 0, 1/7)", "equivalent_wavevectors": 12, "frequency_cm-1": 52, "speed_km_per_s": 4.8, "lifetime_ps": 57, "percent_of_heat": 6.4}, {"branch": 3, "at": "q = (1/11, 0, 1/7)", "equivalent_wavevectors": 12, "frequency_cm-1": 79, "speed_km_per_s": 7.7, "lifetime_ps": 20, "percent_of_heat": 5.8}, {"branch": 3, "at": "q = (1/11, 0, 0)", "equivalent_wavevectors": 6, "frequency_cm-1": 70, "speed_km_per_s": 9.0, "lifetime_ps": 23, "percent_of_heat": 5.0}, {"branch": 1, "at": "q = (1/11, 0, 0)", "equivalent_wavevectors": 6, "frequency_cm-1": 24, "speed_km_per_s": 3.3, "lifetime_ps": 150, "percent_of_heat": 4.4}, {"branch": 1, "at": "q = (1/11, 0, 1/7)", "equivalent_wavevectors": 12, "frequency_cm-1": 47, "speed_km_per_s": 5.3, "lifetime_ps": 30, "percent_of_heat": 4.3}, {"branch": 3, "at": "q = (0, 0, 1/7)", "equivalent_wavevectors": 2, "frequency_cm-1": 56, "speed_km_per_s": 6.9, "lifetime_ps": 72, "percent_of_heat": 3.6}, {"branch": 2, "at": "q = (1/11, 0, 0)", "equivalent_wavevectors": 6, "frequency_cm-1": 43, "speed_km_per_s": 5.6, "lifetime_ps": 42, "percent_of_heat": 3.6}, {"branch": 2, "at": "q = (1/11, 0, 2/7)", "equivalent_wavevectors": 12, "frequency_cm-1": 76, "speed_km_per_s": 5.8, "lifetime_ps": 23, "percent_of_heat": 2.9}], "heat_capacity_weighted_anharmonic_linewidth_percent_of_frequency": 1.8, "cubic_forces_at_classical_thermal_displacements_percent_of_harmonic": 15, "four_phonon_percent_of_heat_carrying_phonons_scattering": 5, "tunnelling_percent_of_conductivity": 4}, "ground_state": {"method": "r²SCAN", "program": "our DFT code", "energy_above_hull_meV_per_atom": 59, "magnetic_order": "none"}, "repeats": [{"of": "the phonons' Boltzmann equation", "report": ["Lattice thermal conductivity at 600 K: 16.8 W/(m K), as a mean over directions. phono3py solved the phonons' Boltzmann equation with three-phonon and isotope scattering, and FourPhonon's rates of four-phonon scattering. The force constants were fitted to the forces of VASP's r²SCAN in 96 randomly displaced supercells, with Born charges found by perturbation theory in our DFT code with r²SCAN. VASP repeated the displaced supercells, on our DFT code's structure, and its restoring forces differ by 0.7%. The whole fit was made again, to its forces alone.", "It is 19.2 in the plane of a and b, and 11.8 along c.", "The heat capacity is 3.18 MJ/(m³ K). In displacements as large as classical thermal motion's, the cubic forces are 15% of the harmonic ones. The strongest bonds set that figure, which says little of a loosely held atom. Over all the modes, most of which carry little heat, the phonons' widths are on average 1.7% of their frequencies. Four-phonon collisions make 5% of the scattering of those that carry the heat.", "Half of the heat is carried by phonons below 77 cm⁻¹, and nine tenths below 207, in a spectrum that reaches 938. Half is carried by free paths of over 93 nm, in modes that hold 0.61% of the heat capacity. Half is carried by phonons that are faster than 4.4 km/s, and half by those that live longer than 18 ps. These medians follow whichever modes still carry the heat, so more scattering can raise them.", "It would be 6% higher without four-phonon scattering, 1% higher with one isotope of each element, and the same by relaxation times, which treat every collision as resisting the flow. Tunnelling between modes gives 4% of it, or 0.59 W/(m K), which is left out of the shares of the heat above. Our own correction for the longest sound waves, which phono3py's mesh samples poorly, gives 15% of it. In grains of 100 nm, whose walls scatter every phonon, it is 8.97 W/(m K), or 54% as much. Tunnelling isn't calculated again for the mean values without four-phonon scattering, with one isotope of each element and in grains, but is held at 0.59 W/(m K).", "Any Born charges are our DFT code's, and the same programs solved the Boltzmann equation for both."], "run_times": {"this_calculation": ["phono3py and FourPhonon, phonon Boltzmann transport with three-phonon scattering and randomly sampled four-phonon processes, after a fit of force constants to given forces (10 atoms, 847 three-phonon q-points): 2.8 min on 16 vCPUs (Intel Xeon)."]}}], "notes_on_the_results": {"notes": ["The conductivity would be 5% higher without four-phonon scattering, and unchanged in the relaxation-time approximation.", "Our own correction for the longest sound waves, which phono3py's mesh samples poorly, gives 15% of the conductivity.", "Tunnelling isn't calculated again for the mean values without four-phonon scattering, with one isotope of each element and in grains, but is held at 0.60 W/(m K).", "By the fitted force constants, the lowest optical mode at Γ is 190 cm⁻¹, moving the atoms mostly perpendicular to c, with 93% of its kinetic energy on Ga; and the lowest mode of the waves that double the cell, at A, is 55 cm⁻¹, moving the atoms mostly perpendicular to c, with 45% of its kinetic energy on Ga, 35% on O and 20% on Si.", "A separate calculation of its harmonic spectrum, by frozen waves, found no imaginary mode at its own wavevectors."]}, "run_times": {"this_property": ["Our DFT code, r²SCAN single point, 98 runs: from 5 s (30 atoms, 2×2×2 k-mesh) to 46 s (40 atoms, 12 k-points) on 4 vCPUs, summing to 22 min.", "Our DFT code, r²SCAN single point, 2 runs (50 atoms, 12 k-points): 8 s each on 16 vCPUs.", "Our DFT code, r²SCAN DFPT permittivity and Born charges with their ground state (10 atoms, 81 k-points, further k-points of its own for the field's response): 17 s on 4 vCPUs (Intel Xeon 6975P-C).", "phono3py and FourPhonon, phonon Boltzmann transport with three-phonon scattering and randomly sampled four-phonon processes, after a fit of force constants to given forces (10 atoms, 847 three-phonon q-points): 4.0 min on 16 vCPUs (AMD EPYC)."]}}